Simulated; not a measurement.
{"formula": "GdAgGe", "space_group": "P-62m", "property": "relaxed structure and ground state", "method": {"name": "optB88-vdW", "program": "VASP 6.6.1", "in_general": "The crystal is relaxed with density functional theory in VASP, a plane-wave PAW code, using optB88-vdW, a nonlocal van der Waals functional, with spin. DFT starts from a learned potential's guess (PET-MAD or PET-OMat) where that lies near the starting structure, and from the starting structure too where the guess goes far. A few collinear magnetic orders are tried wherever a moment survives, and the relaxation keeps the starting symmetry unless such an order lowers it. All this is at 0 K, for perfectly ordered crystals, without zero-point energy, spin–orbit coupling or a Hubbard U. VASP gives the energies, forces and stresses, and our own optimiser moves the atoms and the cell, with the stress corrected for the finite cutoff."}, "values": {"volume_Å3_per_atom": 21.33, "density_g_per_cm3": 8.76, "formation_energy_eV_per_atom": -0.662, "band_gap_eV": 0.0, "magnetic_order": "ferromagnetic", "net_spin_moment_μB_per_formula_unit": 7.02, "largest_atomic_spin_moment_μB": 6.94}, "structure": {"cell": {"a": 7.229, "c": 4.242}, "sites": [["Gd", "3f", 0.4143, 0, 0], ["Ag", "3g", 0.7482, 0, 0.5], ["Ge", "1a", 0, 0, 0], ["Ge", "2d", "1/3", "2/3", 0.5]], "relaxed_in": "optB88-vdW", "starting_structure": "a measured one from the Crystallography Open Database", "before_relaxation": {"space_group": "P-62m", "cell": {"a": 7.165, "c": 4.234}, "sites": [["Gd", "3f", 0.4167, 0, 0], ["Ag", "3g", 0.7513, 0, 0.5], ["Ge", "1a", 0, 0, 0], ["Ge", "2d", "1/3", "2/3", 0.5]]}}, "measured": ["Measured at an unlisted temperature: a = 7.165 Å and c = 4.234 Å (Gibson et al., Journal of Alloys and Compounds, 1996; COD 1509361). The relaxed volume is 2.0% larger. In the measured cell, the relaxed fractional coordinates put every atom within 0.03 Å of its measured place."], "notes_on_the_results": {"notes": ["Relaxed GdAgGe: space group P-62m, 9 atoms in the primitive cell, 21.33 Å³ per atom, 8.76 g/cm³", "Neighbours: Gd has 5 Ge (1 at 2.99 and 4 at 3.04 Å), 6 Ag (2 at 3.21 and 4 at 3.37 Å) and 4 Gd at 3.77 Å. Ag has 4 Ge (2 at 2.75 and 2 at 2.80 Å), 2 Ag at 3.15 Å and 6 Gd (2 at 3.21 and 4 at 3.37 Å). Ge1 has 6 Ag at 2.80 Å and 3 Gd at 2.99 Å. Ge2 has 3 Ag at 2.75 Å and 6 Gd at 3.04 Å.", "Formation energy: −0.662 eV per atom, from hcp Gd (space group P6_3/mmc, antiferromagnetic in optB88-vdW, unlike the real metal), fcc Ag (space group Fm-3m) and Ge (space group Fd-3m).", "Magnetism: undecided, since the lowest states are too close to rank with confidence. One has opposed spins and no net moment, and the results here are for another, which is ferromagnetic, with a net moment of 7.02 μB per formula unit (μ₀M = 1.278 T). The moments within atomic spheres, whose radii are about 0.4 of each atom's shortest bond and so grow with it, are Gd 6.94, Ge2 −0.04 μB.", "No state is clearly lower than this one, of those found from nine collinear starts. On the structure relaxed from parallel spins, rougher runs with fewer k-points give the states these energies in meV per Gd, by the share of Gd–Gd pairs that are opposed: 1/3 at 3.77 Å, none at 4.24 Å and 2/3 at 5.19 Å, −0.6; parallel, 0; 2/3 at 3.77 Å, none at 4.24 Å and 2/3 at 5.19 Å, +2.2; 2/3 at 3.77 Å, none at 4.24 Å and none at 5.19 Å, +2.8. With the full k-points, and relaxed only where that promised a gain, the best other state lies 0.4 meV per Gd lower. That is within these runs' error, and here parallel spins are shown. The list leaves out further states, from +3.9 up.", "Band gap (optB88-vdW): none, as the valence and conduction bands overlap, by at least 0.41 eV. The density of states at the Fermi level, averaged over about 0.1 eV, is 0.12 per eV per atom. Its spin polarisation is 8%, in favour of the majority spin."]}, "run_times": {"this_calculation": ["VASP, optB88-vdW single point, 6 runs (9 atoms, spin-polarised): from 69 s (45 k-points, light settings) to 16 min (360 k-points) on 16 vCPUs, summing to 41 min.", "VASP, optB88-vdW single point, 8 runs (18 atoms, spin-polarised): from 4.8 min (100 k-points, light settings) to 28 min (180 k-points) on 32 vCPUs, summing to 1.8 h.", "The learned potential PET-OMat, finite-difference Hessian to precondition DFT's relaxation (9 atoms): 17 s on 4 vCPUs (AMD EPYC).", "VASP, optB88-vdW relaxation (9 atoms, 112 k-points, spin-polarised, 3 steps): 8.1 min on 16 vCPUs (AMD EPYC).", "VASP, optB88-vdW single point with band energies (9 atoms, 360 k-points, bands at 343 k-points, spin-polarised): 36 min on 16 vCPUs (Intel Xeon).", "Together these used 79 vCPU-hours."]}}